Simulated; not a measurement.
{"formula": "CaYMo2O8", "space_group": "I-4", "property": "orbital make-up of the electronic states", "method": {"name": "r²SCAN+U (U = 2.7 eV on Mo), with Löwdin's projections of the states", "program": "our DFT code", "known_error": "In our tests on eleven compounds of Cr to Ni, VASP's U, which acts on other orbitals than our DFT code's, gave the d states 1 to 9 points more of the valence edge, in one made the lowest empty state another band's, and moved the d states' centre up by up to 0.4 eV and the anion's p down by up to 0.6 in the five where those were compared, while another choice of orbitals often changes a share by 10 to 60% of itself."}, "notes": ["Our DFT code projects the states on free atoms' orbitals, made orthogonal by Löwdin's method, and our own script averages over energy, so counts and shares are approximate.", "A shell's centre is the mean energy of the middle 80% of its filled states, over all its element's atoms, and its marks are the means around their 10% and 90% points. Its count includes its share of the bonds, so a formally empty shell has one too.", "What a shell has below the lowest energy that is counted, as in the 2s bands of N, O and F, is left out, so its count can be short.", "Energies are from the valence-band top, and states are counted down to −12 eV. A shell may have gaps between its marks, so its centre is a mean and needn't be a level. Weight in a distant band can pull a mark far out, and the centre too.", "The U lowers the filled states of the shell that it acts on and raises the empty ones, so these figures depend on its size.", "The shares of the highest filled and the lowest empty state are means over any states that are degenerate with them. Those within 0.3 eV can differ, since a flatter band nearby can outweigh that state.", "The rest of the states lies in shells that aren't named, such as most elements' outer s, or in no orbital, as between the atoms. Most metals' empty p shells aren't projected on, so their neighbours' counts and shares take in part of that weight.", "The empty d shell of Ca is projected on for the shares, and not for the counts.", "The d shells of Ca and Y are wide enough to take in part of the neighbours' states, so their weight in the filled states can be too high.", "The remaining notes are on the crystal's structure and ground state.", "The gap in r²SCAN+U may be too narrow, but a U on Mo or W can also open a gap in a crystal that is really a metal.", "r²SCAN+U can choose the wrong magnetic order, or give one to a crystal that really has none.", "A U can give moments to a compound with one d electron that really has none, as it does the metal SrVO₃, and VO₂, whose ions really pair."], "caution": "The crystal's structure or ground state is in some doubt; see the notes after the results.", "structure": {"cell": {"a": 5.195, "c": 11.231}, "sites": [["Ca", "2a", 0, 0, 0], ["Y", "2c", 0, 0.5, 0.25], ["Mo", "2b", 0, 0, 0.5], ["Mo", "2d", 0, 0.5, 0.75], ["O", "8g", 0.1589, 0.2414, 0.4148], ["O", "8g", 0.1729, 0.7568, 0.8311]], "relaxed_in": "r²SCAN+U (U = 2.7 eV on Mo)", "starting_structure": "a calculated one from the Alexandria database"}, "values": {"filled_shells": {"Y 4d": {"electrons_per_atom": 1.1, "centre_eV": -5.15, "lower_mark_eV": -7.0, "upper_mark_eV": -2.9}, "Mo 4d": {"electrons_per_atom": 3.4, "centre_eV": -5.96, "lower_mark_eV": -7.1, "upper_mark_eV": -2.8}, "O 2p": {"electrons_per_atom": 4.9, "centre_eV": -4.49, "lower_mark_eV": -6.7, "upper_mark_eV": -2.7}}, "shares_within_0.3_eV_of_the_valence_band_top_percent": {"Mo 4d": 48, "O 2p": 42, "Y 4d": 4, "Ca 3d": 1, "the rest": 5}, "shares_within_0.3_eV_of_the_conduction_band_bottom_percent": {"Mo 4d": 59, "O 2p": 31, "Y 4d": 3, "Ca 3d": 2, "the rest": 5}, "shares_of_the_highest_filled_state_percent": {"Mo 4d": 47, "O 2p": 45, "Y 4d": 3, "Ca 3d": 1, "the rest": 4}, "shares_of_the_lowest_empty_state_percent": {"Mo 4d": 61, "O 2p": 25, "Ca 3d": 4, "Y 4d": 2, "the rest": 8}}, "ground_state": {"method": "r²SCAN+U", "program": "our DFT code", "energy_above_hull_meV_per_atom": 28, "magnetic_order": "antiferromagnetic"}, "notes_on_the_results": {"notes": ["The remaining notes are on the crystal's structure and ground state.", "The electrons with a U may settle in several states, and this is the lowest that a search found in this cell."]}, "run_times": {"this_property": ["Our DFT code, r²SCAN+U single point with density of states, 2 runs (24 atoms, 72 k-points, 648-point k-mesh for the density of states, spin-polarised): 8.7 to 9.8 min each on 16 vCPUs (AMD EPYC).", "Of these, the runs added for the analysis of the shells (methods run: r²SCAN+U) used 2.3 vCPU-hours.", "Of these, the runs added for the analysis of the band edges (methods run: r²SCAN+U) used 2.6 vCPU-hours.", "A calculation may also rest on runs that weren't added for it."]}}